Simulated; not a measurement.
{"formula": "Rb3AgPu2Se6", "space_group": "C2/m", "property": "relaxed structure and formation energy", "method": {"name": "r²SCAN+rVV10", "program": "dft", "known_error": "On compounds of Pa to Cm in our tests, with or without rVV10, it missed over 50 measured formation enthalpies by 0.07 to 0.08 eV per atom and 147 volumes by 2.2% on average."}, "notes": ["A learned potential took the relaxation's first steps, and DFT finished it. No distortion of lower symmetry was looked for, except any that an order of spins or orbitals brings, so the crystal may be unstable against one.", "The values with spin–orbit coupling rest on a further run, with no atom moved and the spins started along c. All the others leave it out. With Pa to Cm we haven't tested the coupling's effect on the formation energy against measurement, and it can differ much between functionals and between programs.", "The hull is built from a list of measured and predicted phases of these elements, in the same method. Most of those were relaxed by a learned potential and then loosely by DFT, which in a few left the potential's cell as it was.", "In our tests the cohesive energies of 22 transition metals missed by 0.4 eV per atom on average, and a compound carries its elements' errors in proportion.", "In our tests the cohesive energies of Th to Cm missed by up to 1 eV per atom.", "The density takes Pu's mass number as 244.", "A label such as Rb1 counts that element's sites, in the structure's order.", "The formation energy is relative to bcc Rb, fcc Ag, distorted δ-Pu (not its usual form, antiferromagnetic in r²SCAN+rVV10, unlike the real metal) and trigonal Se.", "Our list of phases has no other structure of this formula, so none was compared.", "A partly filled 5f shell has several states in r²SCAN, and a calculation can end in one that is up to 0.1 eV per atom above the lowest, with another gap and another ranking of the magnetic orders.", "The moments on plutonium are the spins alone, without the orbital moment, which opposes the spin and is usually as large or larger. The real moments on plutonium, and their order, may be quite different, or they may vanish. With five 5f electrons plutonium's real moment is about 1 μB at most, and with six it is zero, so a larger spin here doesn't mean a larger real moment.", "Plutonium has no stable isotope, so this crystal is radioactive.", "r²SCAN+rVV10 can choose the wrong magnetic order, or give one to a crystal that really has none."], "caution": "Some of these results are doubtful; see the notes after them.", "values": {"formation_energy_eV_per_atom": -1.389, "energy_above_hull_meV_per_atom": 59, "cohesive_energy_eV_per_atom": 3.83, "band_gap_eV": 0.49, "gap_is_direct": true, "least_direct_gap_eV": 0.49, "density_g_per_cm3": 6.1, "volume_Å3_per_atom": 30.06, "magnetic_order": "antiferromagnetic", "kind_of_order_is_decided_in_this_method": true, "net_moment_μB_per_formula_unit": 0.0, "formation_energy_with_spin_orbit_eV_per_atom": -1.397, "band_gap_with_spin_orbit_eV": 0.5, "dimensions_of_bonding": 3, "is_polar": false, "nearest_neighbours_Å": {"Pu–Se": 2.84, "Ag–Se": 2.91, "Rb–Se": 3.37}, "neighbours": {"Rb1": "6 Se (2 at 3.37 and 4 at 3.43 Å) [RbSe₆ octahedron, angles 75 to 105°]", "Rb2": "6 Se (2 at 3.39, 2 at 3.40 and 2 at 3.42 Å) [RbSe₆ octahedron, angles 74 to 109°]", "Ag": "6 Se (2 at 2.91 and 4 at 2.99 Å) [AgSe₆ octahedron, angles 84 to 96°]", "Pu": "6 Se at 2.84 Å [PuSe₆ octahedron, angles 84 to 94°]", "Se1": "2 Pu at 2.84 Å, 1 Ag at 2.91 Å and 3 Rb (1 at 3.37 and 2 at 3.40 Å)", "Se2": "2 Pu at 2.84 Å, 1 Ag at 2.99 Å and 3 Rb (1 at 3.39, 1 at 3.42 and 1 at 3.43 Å)"}, "shortest_distances_of_other_pairs_Å": {"Rb–Rb": 3.93}, "lowest_mixture_of_other_formulas": [{"formula": "RbAgPuSe3", "space_group": "Cmcm", "share_of_atoms": 0.5, "formation_energy_eV_per_atom": -1.309, "structure_is_by_analogy": true}, {"formula": "RbPuSe2", "space_group": "R-3m", "share_of_atoms": 0.333, "formation_energy_eV_per_atom": -1.82, "structure_is_by_analogy": true}, {"formula": "Rb2Se2", "space_group": "Pbam", "share_of_atoms": 0.167, "formation_energy_eV_per_atom": -1.117, "structure_is_by_analogy": true}], "energy_above_that_mixture_meV_per_atom": 59}, "structure": {"cell": {"a": 7.342, "b": 12.524, "c": 8.182, "beta": 106.48}, "sites": [["Rb", "2a", 0, 0, 0], ["Rb", "4g", 0, 0.3429, 0], ["Ag", "2d", 0, 0.5, 0.5], ["Pu", "4h", 0, 0.1681, 0.5], ["Se", "4i", 0.2198, 0, 0.6907], ["Se", "8j", 0.2408, 0.3257, 0.6998]], "relaxed_in": "r²SCAN+rVV10", "before_relaxation": {"source": "a calculated one from the Alexandria database", "space_group": "C2/m", "cell": {"a": 7.34, "b": 12.745, "c": 8.293, "beta": 106.94}, "sites": [["Rb", "2a", 0, 0, 0], ["Rb", "4g", 0, 0.3406, 0], ["Ag", "2d", 0, 0.5, 0.5], ["Pu", "4h", 0, 0.1672, 0.5], ["Se", "4i", 0.2184, 0, 0.6904], ["Se", "8j", 0.2391, 0.3255, 0.6953]]}}, "notes_on_the_results": {"notes": ["Through its 6 Se, Ag shares edges with 6 Pu. Through its 6 Se, Pu shares edges with 3 Ag and 3 Pu. That count leaves out Rb.", "Its gap is called direct or indirect in the zone of the magnetic cell, which is twice as large as the crystal's primitive cell and folds its bands. r²SCAN puts the filled 5f levels of plutonium too high and the empty ones too low, so the real gap may be much wider than r²SCAN's.", "Spin–orbit coupling changes the gap by at most a third, and on average narrows the direct gaps by under a third of the least one, so the bands are taken not to be inverted by it. Its band edges weren't searched for again with spin–orbit coupling, so its gap with that may be too wide."]}, "run_times": {"relaxation_and_ground_state": ["The learned potential PET-OMat, first guess at the structure, which DFT may not use (12 atoms): 9 s on 4 vCPUs (AMD EPYC).", "r²SCAN+rVV10 single point, 6 runs (12 atoms, spin-polarised): from 76 s (36 k-points, light settings) to 2.8 min (40 k-points, light settings) on 4 vCPUs (Intel Xeon), summing to 11 min.", "r²SCAN+rVV10 single point, 13 runs (spin-polarised): from 55 s (24 atoms, 20 k-points, light settings) to 4.7 min (24 atoms, 75 k-points) on 16 vCPUs (Intel Xeon), summing to 22 min.", "r²SCAN+rVV10 relaxation, 2 runs (spin-polarised): 2.3 min (12 atoms, 60 k-points, 5 steps) and 5.3 min (24 atoms, 30 k-points, 6 steps) on 16 vCPUs (Intel Xeon).", "r²SCAN+rVV10 single point with band energies, 3 runs (24 atoms, spin-polarised): from 1.9 min (24 k-points, bands at 11 k-points) to 5.2 min (75 k-points, bands at 76 k-points) on 16 vCPUs (Intel Xeon), summing to 11 min.", "r²SCAN+rVV10+SOC single point with band energies (24 atoms, 24 k-points, bands at 11 k-points): 23 min on 16 vCPUs (Intel Xeon).", "Together these used 18 vCPU-hours."]}}